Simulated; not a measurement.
{"formula": "CaRh6Sb3As", "space_group": "P-6m2", "property": "Bader charges", "method": {"name": "r²SCAN, with Bader's analysis of the density", "program": "our DFT code", "known_error": "In our tests on over 100 crystals, our DFT code's and VASP's mean charges of an element differed by 0.01 e in the median, and by about 0.3 e at most, in perchlorates, where our DFT code's match a calculation with all the electrons."}, "notes": ["Sites are numbered by element in the order of the structure's list, and are given only where an element's atoms differ by 0.05 e or more.", "A Bader charge is not an oxidation state: in a salt it's usually smaller, and in an alloy it also counts how the atoms share the space.", "Our own script averages the atoms' charges, and gives any maximum of the density on a bond between two like atoms of a non-metal or metalloid to those atoms.", "Electrons between the atoms, as in an electride, count as an atom's unless the density has a maximum there.", "The values leave out spin–orbit coupling."], "values": {"mean_charges_e": {"Ca": 1.4, "Rh": -0.37, "Sb": 0.24, "As": 0.1}, "charges_of_unlike_sites_e": {"Rh1": -0.33, "Rh2": -0.41}, "mean_basin_volumes_Å3": {"Ca": 13.2, "Rh": 17.4, "Sb": 19.9, "As": 13.7}}, "structure": {"cell": {"a": 7.503, "c": 3.925}, "sites": [["Ca", "1a", 0, 0, 0], ["Rh", "3j", 0.529, 0.471, 0], ["Rh", "3k", 0.207, 0.793, 0.5], ["Sb", "3k", 0.8114, 0.1886, 0.5], ["As", "1c", "1/3", "2/3", 0]], "relaxed_in": "r²SCAN", "starting_structure": "a calculated one from the Open Quantum Materials Database"}, "ground_state": {"method": "r²SCAN", "program": "our DFT code", "energy_above_hull_meV_per_atom": 23, "magnetic_order": "none"}, "run_times": {"this_property": ["Our DFT code, r²SCAN single point with Bader charges (11 atoms, 637 k-points): 52 s on 4 vCPUs (AMD EPYC)."]}}